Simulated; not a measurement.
{"formula": "SrAl4", "space_group": "I4/mmm", "property": "surface energy and work function", "of": {"face": "(0 0 1)", "terminations": ["Sr, with Al at 1.31 Å beneath it as cut", "Al, with 2 Al at 1.49 Å beneath it as cut"]}, "method": {"name": "r²SCAN on a slab", "program": "dft", "known_error": "In our r²SCAN tests, work functions were 0.2 eV too low on average and up to 0.7 (37 faces of 16 crystals), and five elements' mean surface energies within 21% of measurement; compounds' are untested."}, "notes": ["The surface stress is rough: in our test on one face of a metal, it went from 0.8 to 1.9 N/m with the mesh and the thickness.", "The cut breaks 40.3 Sr–Al (3.41 to 3.58 Å) and 5.0 Al–Al (2.62 Å) bonds per nm², for the two new faces together.", "The slab's two sides differ, so its energy and stress are their means, and any pair of numbers is in the order of the terminations.", "The slab is bare and stoichiometric. A learned potential (PET-OMat) chose its cut and starting positions, from which r²SCAN relaxed it, with its middle held. A reconstruction may have been missed, and no other thickness was tried."], "values": {"mean_surface_energy_J_per_m2": 1.12, "work_function_eV": [2.23, 4.01], "mean_tensile_surface_stress_averaged_over_directions_N_per_m": 0.6, "outer_atoms_move_out_from_slab_middle_A": [{"Sr": -0.25}, {"Al": -0.09}]}, "structure": {"cell": {"a": 4.455, "c": 11.208}, "sites": [["Sr", "2a", 0, 0, 0], ["Al", "4d", 0, 0.5, 0.25], ["Al", "4e", 0, 0, 0.3833]], "relaxed_in": "r²SCAN", "starting_structure": "a calculated one from the Materials Project", "slab": {"atoms": 15, "thickness_A": 16.8, "surface_cell": {"a": 4.46, "b": 4.46, "gamma": 90.0}}}, "measured": ["The measured work function is 3.05 eV, on the (001) face, at room temperature, by ultraviolet photoemission, on a film (Schlipf et al., Physical Review B, 2013).", "A measured value depends on the face, and on how clean and flat the surface was."], "ground_state": {"method": "r²SCAN", "program": "dft", "energy_above_hull_meV_per_atom": 0, "magnetic_order": "none"}, "notes_on_the_results": {"notes": ["Another cut of this face gives 1.08 J/m²."]}, "run_times": {"this_property": ["The learned potential PET-OMat, first guess at the structure, which DFT may not use (5 atoms): 7 s on 4 vCPUs (AMD EPYC).", "The learned potential PET-OMat, screening and relaxations of candidate slabs, 3 runs (at most 112 atoms): from 31 s (1 face) to 2.0 min (12 faces) on 16 vCPUs, summing to 3.1 min.", "r²SCAN relaxation in a fixed cell, 5 runs (cell with vacuum): from 12 s (15 atoms, 81 k-points, 4 steps) to 45 s (40 atoms, 27 k-points, 5 steps) on 16 vCPUs, summing to 2.6 min.", "r²SCAN single point, 7 runs: from 10 s (15 atoms, 169 k-points, cell with vacuum) to 51 s (20 atoms, 169 k-points, cell with vacuum) on 16 vCPUs, summing to 3.5 min.", "r²SCAN single point, 3 runs (5 atoms): from 29 s (2,028 k-points) to 43 s (1,944 k-points) on 4 vCPUs (AMD EPYC), summing to 1.8 min.", "Together these used 2.6 vCPU-hours.", "These runs were for 5 cuts of its faces together."]}}